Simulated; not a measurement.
{"formula": "CsGdSiS4", "space_group": "P2_12_12_1", "property": "magnetic ordering temperature, exchange couplings and magnons", "method": {"name": "r²SCAN+rVV10 fit to collinear orders' energies, with a classical Monte Carlo", "program": "The DFT code and UppASD 6.0.2", "known_error": "Our tests had too few crystals with such spins to give its error."}, "notes": ["These values belong to the calculated collinear order, which may well not be the real one, and another order would have others.", "The couplings are from the energies of collinear orders, with the relaxed crystal held. 12 runs were made, in cells of up to 56 atoms. The k-meshes have 6 to 12 points.", "The Curie–Weiss temperature is much rougher than an ordering temperature, and can have the wrong sign where couplings compete.", "A coupling's neighbours are the number of such pairs that an atom of its first site has, on average.", "With the same couplings, quantum spins S would have mean-field and Curie–Weiss temperatures (S + 1)/S times as large as these classical ones.", "The model leaves out the spins' dipolar energy, which matters where they order at a few kelvin.", "The remaining notes are on the crystal's structure and ground state.", "The gap in r²SCAN+rVV10 is typically 20 to 30% too narrow, by our tests.", "r²SCAN+rVV10 can choose the wrong magnetic order, or give one to a crystal that really has none."], "caution": "Some of these results are doubtful; see the notes after them.", "structure": {"cell": {"a": 6.348, "b": 6.689, "c": 17.59}, "sites": [["Cs", "4a", -0.0025, 0.01, 0.032], ["Gd", "4a", 0.2076, 0.5178, 0.7279], ["Si", "4a", 0.2106, 0.0193, 0.3343], ["S", "4a", 0.0531, 0.515, 0.0939], ["S", "4a", 0.0682, 0.748, 0.8553], ["S", "4a", 0.1052, 0.2457, 0.8465], ["S", "4a", 0.1134, 0.0696, 0.2205]], "relaxed_in": "r²SCAN+rVV10", "starting_structure": "a measured one from the Crystallography Open Database"}, "values": {"neel_temperature_K": 0.16, "mean_field_temperature_K": 1.2, "curie_weiss_temperature_K": -0.88, "model_keeps_the_order": true, "magnon_bandwidth_meV": 0.11, "fastest_magnon_speed_km_per_s": 0.023, "mean_spins_with_what_they_induce_μB": {"Gd": 7.0}, "chief_couplings": [{"pair": "Gd–Gd", "distance_Å": 4.33, "neighbours": 2, "spins": "opposed", "J_meV": -0.17}, {"pair": "Gd–Gd", "distance_Å": 5.06, "neighbours": 2, "spins": "opposed", "J_meV": 0.03}, {"pair": "Gd–Gd", "distance_Å": 6.35, "neighbours": 2, "spins": "parallel", "J_meV": 0.05}, {"pair": "Gd–Gd", "distance_Å": 6.69, "neighbours": 2, "spins": "parallel", "J_meV": -0.02}]}, "ground_state": {"method": "r²SCAN+rVV10", "program": "dft", "energy_above_hull_meV_per_atom": 0, "magnetic_order": "antiferromagnetic", "kind_of_order_is_decided_in_this_method": false}, "notes_on_the_results": {"notes": ["They are fitted to E = −Σ J e·e over pairs of unit vectors, so a positive J favours parallel spins. There are 5 couplings, out to 8.8 Å, which take in those of longer bonds. Of the couplings, 1 is too small to tell from none, and taken as none. The fit misses the energies by 0.00 meV per spin, where those energies span 0.44 meV per spin.", "All of one atom's couplings add up to: Gd +0.32 meV. In such a sum each counts as positive where it favours this order. In the model, parallel spins lie 0.28 meV per spin above this order, with the structure held.", "In the model this order is stable against every small turn, so no spiral, canting or other order lies lower.", "In one direction its order has next to no stiffness, since its layers or chains are hardly coupled or since couplings cancel, and a lone layer or chain of such spins never quite orders. So the Monte Carlo's figure is only an estimate: the temperature at which the order spreads across the finite sample that was simulated, or across one of its layers. Whether and where the real crystal orders would depend on its anisotropy and on quantum fluctuations, which are left out.", "The magnons are from linear spin-wave theory without anisotropy. The long waves' speed in the slowest direction couldn't be settled.", "The remaining notes are on the crystal's structure and ground state.", "Learned potentials relaxed some other structures of this formula and put them higher, and DFT didn't calculate them, so one may still be lower.", "The magnetic order is undecided, since the lowest states are too close to rank with confidence.", "The gap depends on the order: in r²SCAN+rVV10 and on the same k-points, another state, with a net moment of 3.5 μB per formula unit, has a gap that is 0.07 eV narrower."]}, "run_times": {"this_property": ["r²SCAN+rVV10 single point, 12 runs (spin-polarised): from 17 s (28 atoms, 12 k-points) to 41 s (56 atoms, 12 k-points) on 16 vCPUs (AMD EPYC), summing to 6.0 min.", "UppASD, classical Heisenberg Monte Carlo temperature scan with the model's ground state and spin waves (4 spins and 16 couplings per cell, supercells of some thousands of spins): 49 s on 16 vCPUs (Intel Xeon).", "Together these used 1.8 vCPU-hours."]}}